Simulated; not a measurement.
{"formula": "Rh7Ga", "space_group": "Fm-3m", "property": "relaxed structure and formation energy", "method": {"name": "r²SCAN", "program": "dft", "known_error": "On alloys and other crystals with few anions or none in our tests, it missed measured formation enthalpies by 0.05 eV per atom and volumes by 1.5% on average. Its competing phases and elements may have used one too. Put on one zero, their energies agreed within 0.13 meV per atom in nine of ten, but about one magnetic run in fifty ended in another state."}, "notes": ["A learned potential took the relaxation's first steps, and DFT finished it. No distortion of lower symmetry was looked for, except any that an order of spins or orbitals brings, so the crystal may be unstable against one.", "The hull is built from a list of measured and predicted phases of these elements, in the same method. Most of those were relaxed by a learned potential and then loosely by DFT, which in a few left the potential's cell as it was.", "In our tests the cohesive energies of 22 transition metals missed by 0.4 eV per atom on average, and a compound carries its elements' errors in proportion.", "The states at the Fermi level are averaged over about 0.1 eV.", "A label such as Rh1 counts that element's sites, in the structure's order.", "The formation energy is relative to fcc Rh and α-Ga.", "Our list of phases has no other structure of this formula, so none was compared."], "values": {"formation_energy_eV_per_atom": -0.18, "energy_above_hull_meV_per_atom": 2, "cohesive_energy_eV_per_atom": 5.3, "band_gap_eV": 0.0, "states_at_fermi_level_per_eV_per_atom": 0.91, "unenhanced_sommerfeld_coefficient_mJ_per_K2_per_mol_of_atoms": 2.15, "density_g_per_cm3": 11.95, "volume_Å3_per_atom": 13.72, "magnetic_order": "none", "dimensions_of_bonding": 3, "is_polar": false, "nearest_neighbours_Å": {"Rh–Ga": 2.69, "Rh–Rh": 2.69}, "neighbours": {"Rh1": "12 Rh at 2.69 Å [cuboctahedron]", "Rh2": "10 Rh at 2.69 Å and 2 Ga at 2.69 Å [cuboctahedron]", "Ga": "12 Rh at 2.69 Å [cuboctahedron]"}, "lowest_mixture_of_other_formulas": [{"formula": "Rh", "share_of_atoms": 0.625}, {"formula": "Rh2Ga", "space_group": "Pnma", "share_of_atoms": 0.375, "formation_energy_eV_per_atom": -0.487, "structure_is_from": "Alexandria"}], "energy_above_that_mixture_meV_per_atom": 2}, "structure": {"cell": {"a": 7.6}, "sites": [["Rh", "4a", 0, 0, 0], ["Rh", "24d", 0, 0.25, 0.25], ["Ga", "4b", 0.5, 0.5, 0.5]], "relaxed_in": "r²SCAN", "before_relaxation": {"source": "a calculated one from the Alexandria database", "space_group": "Fm-3m", "cell": {"a": 7.678}, "sites": [["Rh", "4a", 0, 0, 0], ["Rh", "24d", 0, 0.25, 0.25], ["Ga", "4b", 0.5, 0.5, 0.5]]}}, "notes_on_the_results": {"notes": ["The relaxed crystal is itself among the listed phases, one from Alexandria.", "No lower state came from starting with parallel or opposed spins."]}, "run_times": {"relaxation_and_ground_state": ["The learned potential PET-MAD, first guess at the structure, which DFT may not use (8 atoms): 11 s on 4 vCPUs (Intel Xeon).", "r²SCAN single point, 13 runs: from 5 s (8 atoms, 7×7×7 k-mesh, light settings) to 27 s (16 atoms, 216 k-points, spin-polarised, light settings) on 4 vCPUs (AMD EPYC), summing to 2.5 min.", "r²SCAN single point, 2 runs (16 atoms, spin-polarised, light settings): 12 s (256 k-points) and 17 s (216 k-points) on 16 vCPUs (AMD EPYC).", "r²SCAN relaxation (8 atoms, 7×7×7 k-mesh, 5 steps): 10 s on 4 vCPUs (AMD EPYC).", "r²SCAN single point with band energies (8 atoms, 432 k-points, bands at 72 k-points): 10 s on 4 vCPUs (AMD EPYC).", "Together these used 20 vCPU-minutes."]}}